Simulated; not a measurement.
{"formula": "Ba3In(BO3)3", "space_group": "R-3", "property": "pair of antisites", "of": {"defect": "Ba and In on each other's sites", "charge": 0}, "method": {"name": "r²SCAN supercell, relaxed in a fixed cell", "program": "dft", "known_error": "It wasn't checked against measurement; in our tests larger cells changed it by up to 0.52 eV, and may change it by more where the two atoms aren't neighbours or leave their sites."}, "notes": ["Two nearby atoms of unlike elements, from among B, Ba and In, were exchanged in a supercell of 128 atoms that repeats every 12.8 Å, and all atoms were relaxed in the fixed cell.", "Only the neutral defect was calculated, though in a crystal with a gap a charged one may cost less.", "An element's sites are numbered in the order in which the structure lists them.", "The remaining notes are on the crystal's structure and ground state.", "The gap in r²SCAN is typically 20 to 30% too narrow, by our tests."], "structure": {"cell": {"a": 12.781, "c": 9.401}, "sites": [["Ba", "18f", 0.0388, 0.4701, 0.3055], ["In", "3a", 0, 0, 0], ["In", "3b", 0, 0, 0.5], ["B", "18f", 0.0553, 0.1864, 0.235], ["O", "18f", 0.0114, 0.2579, 0.1866], ["O", "18f", 0.032, 0.8834, 0.1451], ["O", "18f", 0.0496, 0.1621, 0.3799]], "relaxed_in": "r²SCAN", "starting_structure": "a calculated one from the Materials Project"}, "values": {"energy_to_exchange_two_nearby_atoms_eV": 1.77}, "ground_state": {"method": "r²SCAN", "program": "dft", "energy_above_hull_meV_per_atom": 0, "magnetic_order": "none"}, "notes_on_the_results": {"notes": ["The cheapest pair that stays exchanged is Ba–In1 (4.75 Å), whose exchange takes 1.77 eV.", "The mean distance to the atoms that were nearest to each site goes from 2.83 to 2.70 Å with In on Ba's site (9 O, which end at 2.13 to 3.44 Å) and from 2.20 to 2.66 Å with Ba on In1's site (6 O, which end at 2.59 to 2.93 Å). Those atoms are each site's nearest before the swap, and needn't be so afterwards. The distances that shorten by 0.4 Å or more, to under 3.6 Å, are 2 In–O from 2.90 to 2.14 Å, 2 In–O from 2.70 to 2.15 Å, 1 In–O from 2.79 to 2.24 Å, 2 B–In from 3.77 to 3.31 Å, 1 B–B from 3.87 to 3.36 Å, 1 O–O from 3.24 to 2.79 Å and 9 more, which may include new bonds. In all, 3 O move by 0.8 to 1.0 Å.", "The crystal's gap in r²SCAN is 4.36 eV, and the swap leaves 2.0 empty states in it, about 4.0 eV above the valence band.", "A learned potential (PET-OMat) gave DFT its first guesses. It also pushed the atoms around this pair to look for other minima, and the lowest that it reached in that way led DFT to the form that counts. Also relaxed: Ba–In1 (4.75 Å) from its first guess, 0.16 eV higher; Ba–In1 (4.17 Å) from a pushed guess, 0.29 eV higher; Ba–In1 (4.17 Å) from its first guess, 0.52 eV higher; B–Ba (3.22 Å), 7.57 eV higher. B–Ba (3.07 Å) doesn't count, since on relaxing one of the two atoms goes back to its own site. Further pairs were relaxed only with that potential, which puts Ba–In2 (3.57 Å), B–In1 (3.06 Å), B–In2 (3.27 Å) and B–Ba (3.04 Å) higher, though it can misrank them."]}, "run_times": {"this_property": ["The learned potential PET-OMat, relaxations of a supercell with an antisite pair (128 atoms, 8 defect positions): 5.6 min on 16 vCPUs (AMD EPYC).", "r²SCAN relaxation in a fixed cell, 7 runs (128 atoms, 4 k-points): from 38 s (7 steps) to 2.3 min (18 steps) on 16 vCPUs (AMD EPYC), summing to 8.3 min.", "r²SCAN single point, 14 runs: from 8 s (32 atoms, 4×4×4 k-mesh) to 86 s (128 atoms, 16 k-points) on 16 vCPUs (AMD EPYC), summing to 11 min.", "r²SCAN single point (32 atoms, 16 k-points): 13 s on 4 vCPUs (AMD EPYC).", "Together these used 6.7 vCPU-hours.", "Its runs, timed or not, include those on the perfect crystal."]}}